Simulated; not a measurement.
{"formula": "InAs", "crystal": "InAs", "space_group": "F-43m", "property": "how much a point defect lowers the lattice thermal conductivity", "of": {"defect": "Al between the atoms", "charge": 3, "unpaired_electrons": 0, "masses_amu": {"Al": 27.0}, "1e20_per_cm3_as_percent_of_the_atoms": 0.29}, "series": ["Defects between the atoms in InAs, at a charge of +3, as scatterers of heat", "Al between the atoms in InAs, at each charge, as a scatterer of heat", "Al between the atoms in different crystals, at a charge of +3, as a scatterer of heat"], "method": {"programs": "VASP 6.6.1 for the forces, phono3py 4.13 for three-phonon scattering and the Boltzmann equation, FourPhonon 1.3 for four-phonon scattering, and our own scripts for the sum over the three lowest branches, isotope scattering (by Tamura's formula), relaxations, force constants and T-matrix", "steps": ["The defect's spin and starting structure were taken from a separate search of ours in VASP, among several structures.", "It was relaxed in r²SCAN in supercells of 64 and 216 sites, and from r²SCAN's structure in HSE06 and in PBEsol in 64, each at that method's own lattice constants, in a uniform background charge. Since one k-point can distort a defect in the small supercell, r²SCAN relaxed it there with 4 symmetric ones, and the force that one alone then leaves was taken out of the other two methods' relaxations. Its distances and stretching constants are given for the large supercell in r²SCAN, and for the small one in the other two.", "In each of those, force constants were calculated for the guest and its first neighbours, and for any far-moved or spin-bearing atoms and their neighbours, by moves of ±0.02 Å, with symmetry used for equivalent atoms. HSE06 and PBEsol take the change from the small supercell to the large one from r²SCAN. Further out, to about 12 Å, the change in the force constants comes from the defect's strain and the pure crystal's third-order constants.", "Each phonon's rate of scattering is the T-matrix's, which holds to all orders for one defect in an endless crystal (after Mingo and others, 2010). It's averaged over the defect's orientations, multiplied by the concentration, and added to the phonon's other rates. A rate that is given for a frequency is a weighted mean over the phonons within about 12% of it, each scaled to it as the fourth power (or within about 20% and as the square, for the pure crystal's). So near a sharp resonance it can be far from the rate at that very frequency. Mass and bonds interfere, so their separate parts don't add up to the whole. A resonance here is a frequency at which one scattering channel's phase shift rises through an odd multiple of π/2, where that channel scatters as strongly as it can. It may be sharp or very broad, and is counted only if the shift goes on by at least 0.1π before it falls back. The shifts are found with the crystal's spectrum smoothed over about 0.2% of its highest frequency, so a resonance that needs a sharper feature of that spectrum, such as a flat band's edge, isn't counted. In 200 tests on coarser grids of frequencies and wavevectors, 96% gave the same result within 3%. In the others the lowest resonance moved by up to 60%, or was found on only one grid.", "The pure crystal was relaxed in each method, at 0 K and with no thermal expansion. HSE06's was relaxed in r²SCAN with the hybrid's change in the forces and stress added, as found in a supercell of 64 atoms.", "Its harmonic force constants come from moving each atom by ±0.02 Å, in r²SCAN in a supercell of 216 atoms. HSE06's and PBEsol's are those, plus the method's own difference from r²SCAN in 64 atoms. Each supercell has one k-point, away from Γ, and a cutoff of 420 eV. The host's In has its d shell in the PAW core. The dipoles' long-range part has VASP's Born charges in PBEsol, and the electronic permittivity in HSE06 from our DFT code. It's multiplied by 1.01 in HSE06 and 0.86 in PBEsol, as fitted to their distant force constants.", "Its third- and fourth-order constants were fitted to the forces in small, randomly shaken supercells, in r²SCAN and in PBEsol. HSE06 has no fit of its own. It takes r²SCAN's, with the third order multiplied by 1.03, the ratio of the two methods' cubic forces in one shaken supercell.", "The conductivity is the lattice's alone, with three-phonon, four-phonon and natural isotope scattering, and is a mean over directions unless one is named. Relaxation times were summed over a mesh of 29,791 wavevectors, except in the three lowest branches, which our own script summed over 6,000 distinct ones that crowd towards Γ. There the three- and four-phonon rates are interpolated, with the three-phonon ones near Γ calculated on meshes two and four times as fine. For longer waves than were calculated, both are taken to fall as the square of the frequency. What the full solution of the Boltzmann equation adds to the relaxation times' result was taken from a mesh of 9,261 wavevectors, and the tunnelling between branches was added."], "known_error": "This method missed our pass mark against measurements at 300 K. For 11 impurities that give few free carriers, r²SCAN's added thermal resistivity is typically off by a factor of 1.6, either way, where the mark was 1.5. The worst three are off by 2.5 to 3, and the conductivity itself typically by 22%. Of 21 pairs of their samples that differ clearly, 15 are in the right order. A twelfth impurity gave no result. No interstitial is in that check. It's much worse for dopants that give free carriers. For five in Si, 3C-SiC and GaN, the measured added resistivity is typically four times r²SCAN's, and can be far more, probably because the carriers' own scattering is left out. So these values aren't those of a crystal with that many free carriers. The change in the force constants is cut off beyond the nearest atoms, in every method alike. Against r²SCAN's own forces for a frozen sound wave, on ten dopants, that put the bonds' part of the scattering off by about 10% in the middle of the acoustic band, and by a typical factor of 1.5 (2.7 at worst) at the lowest frequencies tested, either way. Against published calculations of 12 defects, r²SCAN's added resistivity is within 40% for nine. For three shallow dopants it's about two to four times smaller than theirs, which we haven't explained."}, "results": {"r²SCAN": {"mean_conductivity_at_300_K_without_free_carriers_W_per_m_K": {"pure": 25.3, "1e17 per cm³": 25.3, "1e18 per cm³": 24.9, "1e19 per cm³": 22.3, "1e20 per cm³": 14.7, "1e21 per cm³": 7.82}, "defects_per_cm3_that_lower_it_by": {"a tenth": 7.8e+18, "half": 1.8e+20}, "with_1e20_defects_per_cm3": {"fall_at_300_K_percent": 42, "added_thermal_resistivity_at_300_K_m_K_per_kW": 29, "conductivity_at_300_K_with_part_of_the_scattering_W_per_m_K": {"the change of the bonds alone, as if the guest had no mass": 14.9}, "other_conductivities_W_per_m_K": {"at 200 K": {"pure": 42.9, "with_defects": 21.1}, "at 400 K": {"pure": 17.5, "with_defects": 11.3}, "at 600 K": {"pure": 10.3, "with_defects": 7.58}, "with boundaries that limit free paths to 20 nm, at 300 K": {"pure": 3.37, "with_defects": 2.31}, "with boundaries that limit free paths to 100 nm, at 300 K": {"pure": 7.73, "with_defects": 4.29}, "with boundaries that limit free paths to 1000 nm, at 300 K": {"pure": 16.4, "with_defects": 8.4}}, "below_which_half_of_the_heat_is_carried_by_relaxation_times_at_300_K": {"frequency_THz": {"pure": 1.1}, "free_path_nm": {"pure": 420}}, "mean_scattering_rates_of_phonons_at_300_K_per_ns": {"0.5 THz": {"by_the_defects": 0.039, "by_their_bonds_alone": 0.033, "in_the_pure_crystal": 2.8}, "1 THz": {"by_the_defects": 3.8, "by_their_bonds_alone": 3.3, "in_the_pure_crystal": 5.0}, "1.5 THz": {"by_the_defects": 78, "by_their_bonds_alone": 77, "in_the_pure_crystal": 29}, "2 THz": {"by_the_defects": 62, "by_their_bonds_alone": 62, "in_the_pure_crystal": 100}}}, "lowest_resonance": {"frequency_THz": 2.3}, "the_guest's_neighbours": [{"to": "4 As", "distance_Å": 2.54, "stretching_constant_eV_per_Å2": 3.1}, {"to": "6 In", "distance_Å": 3.26, "stretching_constant_eV_per_Å2": 1.5}], "principal_stiffnesses_against_moving_that_atom_alone_eV_per_Å2": {"Al": [6.3, 6.3, 6.3]}}, "HSE06": {"mean_conductivity_at_300_K_without_free_carriers_W_per_m_K": {"pure": 28.4, "1e17 per cm³": 28.4, "1e18 per cm³": 27.9, "1e19 per cm³": 24.8, "1e20 per cm³": 16.1, "1e21 per cm³": 8.43}, "defects_per_cm3_that_lower_it_by": {"a tenth": 7.2e+18, "half": 1.6e+20}, "with_1e20_defects_per_cm3": {"fall_at_300_K_percent": 43, "added_thermal_resistivity_at_300_K_m_K_per_kW": 27, "conductivity_at_300_K_with_part_of_the_scattering_W_per_m_K": {"the change of the bonds alone, as if the guest had no mass": 16.3}, "other_conductivities_W_per_m_K": {"at 200 K": {"pure": 47.7, "with_defects": 23.1}, "at 400 K": {"pure": 19.9, "with_defects": 12.4}, "at 600 K": {"pure": 11.9, "with_defects": 8.44}, "with boundaries that limit free paths to 20 nm, at 300 K": {"pure": 3.5, "with_defects": 2.37}, "with boundaries that limit free paths to 100 nm, at 300 K": {"pure": 8.21, "with_defects": 4.44}, "with boundaries that limit free paths to 1000 nm, at 300 K": {"pure": 18.0, "with_defects": 8.97}}, "below_which_half_of_the_heat_is_carried_by_relaxation_times_at_300_K": {"frequency_THz": {"pure": 1.1}, "free_path_nm": {"pure": 470}}, "mean_scattering_rates_of_phonons_at_300_K_per_ns": {"0.5 THz": {"by_the_defects": 0.036, "by_their_bonds_alone": 0.031, "in_the_pure_crystal": 2.5}, "1 THz": {"by_the_defects": 2.7, "by_their_bonds_alone": 2.3, "in_the_pure_crystal": 4.1}, "1.5 THz": {"by_the_defects": 77, "by_their_bonds_alone": 75, "in_the_pure_crystal": 23}, "2 THz": {"by_the_defects": 66, "by_their_bonds_alone": 66, "in_the_pure_crystal": 88}}}, "lowest_resonance": "none up to 2.9 THz, below which over 90% of the pure crystal's heat is carried", "the_guest's_neighbours": [{"to": "4 As", "distance_Å": 2.54, "stretching_constant_eV_per_Å2": 3.0}, {"to": "6 In", "distance_Å": 3.22, "stretching_constant_eV_per_Å2": 1.7}], "principal_stiffnesses_against_moving_that_atom_alone_eV_per_Å2": {"Al": [6.4, 6.4, 6.4]}}, "PBEsol": {"mean_conductivity_at_300_K_without_free_carriers_W_per_m_K": {"pure": 21.6, "1e17 per cm³": 21.5, "1e18 per cm³": 21.2, "1e19 per cm³": 18.9, "1e20 per cm³": 12.4, "1e21 per cm³": 6.66}, "defects_per_cm3_that_lower_it_by": {"a tenth": 7.5e+18, "half": 1.7e+20}, "with_1e20_defects_per_cm3": {"fall_at_300_K_percent": 42, "added_thermal_resistivity_at_300_K_m_K_per_kW": 34, "conductivity_at_300_K_with_part_of_the_scattering_W_per_m_K": {"the change of the bonds alone, as if the guest had no mass": 12.6}, "other_conductivities_W_per_m_K": {"at 200 K": {"pure": 37.1, "with_defects": 18.1}, "at 400 K": {"pure": 14.6, "with_defects": 9.41}, "at 600 K": {"pure": 8.51, "with_defects": 6.29}, "with boundaries that limit free paths to 20 nm, at 300 K": {"pure": 3.21, "with_defects": 2.16}, "with boundaries that limit free paths to 100 nm, at 300 K": {"pure": 7.06, "with_defects": 3.88}, "with boundaries that limit free paths to 1000 nm, at 300 K": {"pure": 14.2, "with_defects": 7.22}}, "below_which_half_of_the_heat_is_carried_by_relaxation_times_at_300_K": {"frequency_THz": {"pure": 1.0}, "free_path_nm": {"pure": 360}}, "mean_scattering_rates_of_phonons_at_300_K_per_ns": {"0.5 THz": {"by_the_defects": 0.064, "by_their_bonds_alone": 0.055, "in_the_pure_crystal": 3.2}, "1 THz": {"by_the_defects": 12, "by_their_bonds_alone": 10, "in_the_pure_crystal": 7.5}, "1.5 THz": {"by_the_defects": 79, "by_their_bonds_alone": 79, "in_the_pure_crystal": 40}, "2 THz": {"by_the_defects": 63, "by_their_bonds_alone": 63, "in_the_pure_crystal": 110}}}, "lowest_resonance": {"frequency_THz": 2.2}, "the_guest's_neighbours": [{"to": "4 As", "distance_Å": 2.56, "stretching_constant_eV_per_Å2": 2.8}, {"to": "6 In", "distance_Å": 3.23, "stretching_constant_eV_per_Å2": 1.5}], "principal_stiffnesses_against_moving_that_atom_alone_eV_per_Å2": {"Al": [5.9, 5.9, 5.9]}}}, "agreement": "At 300 K, 1e20 of these defects per cm³ lower the mean conductivity by 42% in r²SCAN, 43% in HSE06 and 42% in PBEsol. So the methods roughly agree on the added resistivity, whose largest value is 1.26 times the smallest. The lowest resonance is at 2.3 THz in r²SCAN and 2.2 THz in PBEsol, but HSE06 has none in the range that was searched.", "structure": {"host": {"cell_in_Å": {"r²SCAN": {"a": 6.131}, "HSE06": {"a": 6.109}, "PBEsol": {"a": 6.123}}, "sites_in_r²SCAN": [["In", "4a", 0.0, 0.0, 0.0], ["As", "4c", 0.25, 0.25, 0.25]], "starting_structure": "a measured one from the Crystallography Open Database"}, "the_guest's_place_in_r²SCAN_as_fractions_of_the_cell": [0.999, 0.999, 0.501], "nearby_atoms_in_r²SCAN_in_Å_from_the_guest_with_x_along_a_and_y_in_the_plane_of_a_and_b": [["Al", 0.0, 0.0, 0.0], ["As", -1.46, 1.47, 1.46], ["As", 1.47, -1.46, 1.46], ["As", -1.46, -1.46, -1.47], ["As", 1.47, 1.47, -1.47], ["In", 0.0, 0.0, 3.25], ["In", -3.25, 0.0, 0.0], ["In", 0.0, -3.25, 0.0], ["In", 0.0, 3.26, 0.0], ["In", 3.26, 0.0, 0.0], ["In", 0.0, 0.0, -3.26]]}, "notes": {"on all the methods": ["These values are for this defect alone, spread at random, with no clusters or precipitates. The higher concentrations may be far more than the crystal can dissolve.", "A charged defect comes with free carriers or with other defects that balance its charge, and their own scattering is left out, as is any heat that carriers conduct. For a shallow dopant, the free carriers can scatter more than the dopant does.", "The charge's pull on the ions is included only within the supercell. In 16 tests in r²SCAN, carrying it on to 11 Å by Coulomb's law typically raised the added resistivity by about 10% (from −4 to +21%), so it's probably a little low here, unless other charges screen that pull. The rates at the lowest frequencies typically rose by half, and at most nearly threefold, while some others fell. In 56 more tests it moved the lowest resonance by over 10% in about a tenth, and at most by a factor of two.", "Spin–orbit coupling is left out.", "In r²SCAN, the added resistivity at 1e20 per cm³ changes by 1.9% without the finest mesh of wavevectors, by relaxation times.", "The pure crystal's band gap closes, or nearly so, at Γ in r²SCAN and PBEsol. The supercells' k-points avoid Γ, and have a gap.", "The pure crystal's own force constants and scattering rates were calculated once beforehand, in 125 core-hours, which the runs below leave out.", "VASP prints its BRMIX warning once in a charged cell's first, rough run, since that starts from neutral atoms' density. That one is harmless."]}, "run_times": ["r²SCAN relaxation in VASP, 3 runs (65 to 217 atoms): 455 to 1,628 s each on 32 vCPUs (AMD EPYC).", "r²SCAN relaxation in VASP (65 atoms): 59 s on 16 vCPUs (AMD EPYC).", "r²SCAN force constants in VASP (65 atoms): 679 s on 16 vCPUs (AMD EPYC).", "the change in the force constants, and the supercell's stability, 4 runs: 1 to 2 s each on 4 vCPUs (AMD EPYC, Intel Xeon).", "r²SCAN force constants in VASP, 3 runs (217 atoms): 1,336 to 2,966 s each on 32 vCPUs (AMD EPYC, Intel Xeon).", "the T-matrix, and the Boltzmann equation in phono3py, 3 runs: 287 to 394 s each on 16 vCPUs (AMD EPYC, Intel Xeon).", "the scattering's phase shifts, for any resonances, 3 runs: 77 to 91 s each on 16 vCPUs (AMD EPYC).", "HSE06 relaxation in VASP (65 atoms): 453 s on 16 vCPUs (AMD EPYC).", "HSE06 force constants in VASP (65 atoms): 2,248 s on 16 vCPUs (Intel Xeon).", "PBEsol relaxation in VASP, 2 runs (65 atoms): 82 to 385 s each on 16 vCPUs (AMD EPYC).", "PBEsol force constants in VASP (65 atoms): 374 s on 16 vCPUs (AMD EPYC)."]}